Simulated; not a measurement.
{"what": "the O 1s and Si 2p XPS lines at a defect", "defect": "interstitial H", "place": "5.5 Å into the amorphous SiO₂ from interface 1, 4H-SiC(11-20) under nitrided SiO₂", "stack": "nitrided SiO₂ on 4H-SiC(11-20)", "series": ["XPS lines: interstitial H in a stack of nitrided SiO₂ on 4H-SiC(11-20), by its depth at interface 2, 4H-SiC(11-20) under nitrided SiO₂"], "model": "The clean cell has 251 atoms and is 10.7 × 10.1 Å in the plane. It repeats 15 Å of 4H-SiC and 12 Å of amorphous SiO₂, with no vacuum. In the plane the 4H-SiC has r²SCAN's lattice constant (a = 3.078 Å). The film is one small, fully bonded network of about 2.3 g/cm³, which stands in for the glass. Each face has seven Si–O and one C–Si bonds to the film, with six threefold N atoms in place of C. The cell is one of 48 networks that were annealed by switching bonds under a model of springs, with four H atoms on chosen sorts of site. The learned potential PET-MAD relaxed the lowest, and r²SCAN chose among eight for a low energy, a clean gap, a small field in the channel and a usual density. The cell was aged until 47 anneals and pushes with PET-MAD proposed nothing that r²SCAN put 0.01 eV lower. r²SCAN then relaxed its atoms and its period. A real interface has many local structures, and this is only one.", "method": "XPS binding energies by ΔSCF in VASP 6.6.1, with plane waves to 420 eV and PAW potentials, in the screened hybrid HSE06, the meta-GGA r²SCAN and the GGA PBEsol, each self-consistent. A binding energy is the total energy with one core electron taken from one atom, less the ground state's, with the atoms held. The valence electrons relax about the hole. The hole is spherical and has no spin, and the other core electrons are frozen, so there are no multiplets, spin–orbit splittings, satellites or widths. The structures were relaxed beforehand in our DFT code's HSE06. The runs have the one k-point (¼, ¼, ¼). The electron leaves the cell, and the hole's periodic images are removed by this study's own solution of Komsa and Pasquarello's model, with the layers' calculated optical permittivities. That leaves a lone hole at its nearest interface, with the thick layer on each side going on for ever, and with any layer of under 8.5 Å between them as it is. No layer has free carriers. The defect has the lowest form that a search found near its site, from starts that were built by rule or proposed by learned potentials. It's named as it was built, and its bonds show what it became. Only a few of the added and near atoms have a hole. Most near ones were picked for a bond to an added atom or for the largest change of their potential in our DFT code, so they aren't typical. Each charge has the spin that a search for lower electronic states found in our DFT code, and keeps it with the hole. Of the charges that stayed at the defect, those given are up to three that HSE06 has lowest as the Fermi level crosses the gap of 4H-SiC, with the one at its top, and the neutral one of a bare O vacancy. None under −4 was tried, and those over +4 only for some impurities and added protons. The defect's own images are removed by that model too, with static permittivities, and its cell is lined up with the clean stack at the far atoms. The PAW files are C, H, N, O and Si_GW. VASP's warning from BRMIX comes once, as a charged cell's run starts from neutral atoms' densities, and is harmless there. Where mixing didn't settle, a run went on by direct minimisation, and any error from FEXCP is that first try's.", "known_errors": "Against measurements, this study's HSE06 values (r²SCAN's at metals) were off on average by 0.32 eV (28.4%) in 55 shifts of atoms at interfaces or defects (with the right sign in 50 of the 51 of 0.3 eV or more), 0.33 eV (12.1%) in 16 shifts between layers (with the right sign in 16 of the 16 of 0.3 eV or more) and 0.42 eV (42% of a typical shift of 1 eV) in 38 lines counted from another element's or from a metal's Fermi level. Our marks are 25% with nine right signs in ten for each of the first two groups, and 0.5 eV for the third. By those, the first misses. Without GeO₂'s values, whose miss led us to change Ge's PAW file, the first group was 0.29 eV (26.6%) off, and the first misses. 49 more measured values have no calculated one. A measured peak's assignment to a bonding is itself often inferred, and some were measured on another shell, as Ga's and Ge's 3d. Of the shifts in the first two groups, O's 12 were 0.50 eV (32.1%) off; Si's 36 were 0.20 eV (10.8%) off. As a test of the frozen core, HSE06's shifts between gas molecules were set against all-electron ΔSCF in PySCF: O 1s was, on average over 15 shifts, 0.02 eV (1%) off; Si 2p was, on average over 5 shifts, 0.26 eV (12%) too large. In r²SCAN, a cell of twice the area moved six shifts in three clean stacks by up to 0.04 eV (4% of a shift of 1 eV), and a 4 × 4 mesh of k-points by up to 0.01. A shift between two layers includes this model's interface dipole. Its error can only be judged from the band offsets, which have the functional's own error too. Over this study's defects the size checks average 0.02, 0.03 and 0.07 eV at charges 0, ±1 and ±2 (about 9, 3 and 6% of the initial-state changes), though far-reaching forms have none. At ±3 and ±4, where few have one, the correction for the defect's images averages 0.4 eV (25%). No higher charge has one, so those are the least sure. ", "conventions": "A shift is positive where the binding energy is higher, and counts from a layer's mean line in the clean stack: O 1s from that of the amorphous SiO₂ and Si 2p from that of the 4H-SiC. A mean line is that of the layer's regular inner atoms, with their mean initial state and the mean screening of up to three of them. A shift's initial-state part is that of the core's Kohn–Sham level in the ground state, and its final-state part is the rest, which comes from how the hole is screened. Each binding energy is calculated as a difference from the same line in a gas, and put on an absolute scale by the measured O 1s at 539.9 eV in H₂O (as given in Huang, J. Chem. Theory Comput., 20, 7990, 2024) and Si 2p at 107.3 eV in SiH₄ (as given in Ozaki, arXiv:1607.05544, 2016). A shift uses no measured value. The valence edge of 4H-SiC is its bulk's, at the layer's middle in the clean stack, in each functional's own bands, and a crystal's includes spin–orbit coupling. Its distance from this cell's last filled level is our DFT code's, with r²SCAN's for PBEsol. A measurement from the Fermi level is higher by that level's height over the edge. An IAO charge is an atom's charge in our DFT code's intrinsic atomic orbitals, in HSE06, without the hole. Atoms keep their numbers in the clean stack. A depth counts from the plane that divides two layers, which an interface's own atoms can lie on either side of. Both interfaces are 4H-SiC(11-20) under nitrided SiO₂. Added atoms follow the last. A change is an atom's binding energy with the defect, less its own in the clean stack. Places in Å count from the defect's centre, with z across the layers. A size check is what a cell of twice the area, relaxed again, would add to a line's initial-state part, going by the potential at that atom in our DFT code's HSE06. The values don't include it.", "mean_lines_of_the_clean_stack": [{"line": "Si 2p", "layer": "4H-SiC", "inner_atoms": 48, "of_which_a_hole_counts_in_the_mean": 1, "shift_eV": "the zero", "Si 2p binding energy from the valence edge of 4H-SiC, eV": {"HSE06": 99.26, "r²SCAN": 99.61, "PBEsol": 99.83}, "standard_deviation_of_their_initial_state_shifts_in_PBEsol_eV": 0.07, "slope_of_the_layer's_initial_state_shifts_along_z_in_PBEsol_eV_per_nm": 0.0, "part of the line that is screening by the other layers, in the continuum model, eV": 0.04}, {"line": "Si 2p", "layer": "amorphous SiO₂", "inner_atoms": 16, "of_which_a_hole_counts_in_the_mean": 3, "shift_eV": {"HSE06": 2.8, "r²SCAN": 2.86, "PBEsol": 2.62}, "Si 2p binding energy from the valence edge of 4H-SiC, eV": {"HSE06": 102.06, "r²SCAN": 102.47, "PBEsol": 102.45}, "standard_deviation_of_their_initial_state_shifts_in_PBEsol_eV": 0.14, "slope_of_the_layer's_initial_state_shifts_along_z_in_PBEsol_eV_per_nm": 0.04, "part of the line that is screening by the other layers, in the continuum model, eV": -0.16}, {"line": "O 1s", "layer": "amorphous SiO₂", "inner_atoms": 29, "of_which_a_hole_counts_in_the_mean": 3, "shift_eV": "the zero", "O 1s binding energy from the valence edge of 4H-SiC, eV": {"HSE06": 531.08, "r²SCAN": 531.55, "PBEsol": 531.76}, "standard_deviation_of_their_initial_state_shifts_in_PBEsol_eV": 0.12, "slope_of_the_layer's_initial_state_shifts_along_z_in_PBEsol_eV_per_nm": 0.04, "part of the line that is screening by the other layers, in the continuum model, eV": -0.16}], "the_same_atoms_in_the_clean_stack": [{"atom": "O205", "place": "3.3 Å into the amorphous SiO₂ from interface 1", "bonds_angstrom": {"Si171": 1.613, "Si165": 1.613}, "bond_angles_degrees": [123], "iao_charge": -0.93, "O 1s shift, eV": {"HSE06": -0.18, "r²SCAN": -0.18, "PBEsol": -0.18}, "parts_of_PBEsol's_shift_eV": {"initial_state": -0.17, "final_state": -0.01}}, {"atom": "Si173", "place": "3.5 Å into the amorphous SiO₂ from interface 2", "bonds_angstrom": {"O233": 1.604, "O208": 1.61, "O242": 1.629, "O202": 1.642}, "iao_charge": 1.85, "Si 2p shift, eV": {"HSE06": 2.9, "r²SCAN": 2.96, "PBEsol": 2.73}, "parts_of_PBEsol's_shift_eV": {"initial_state": 1.19, "final_state": 1.54}}, {"atom": "O202", "place": "3.8 Å into the amorphous SiO₂ from interface 2", "bonds_angstrom": {"Si189": 1.639, "Si173": 1.642}, "bond_angles_degrees": [123], "iao_charge": -0.91, "O 1s shift, eV": {"HSE06": 0.12, "r²SCAN": 0.1, "PBEsol": 0.12}, "parts_of_PBEsol's_shift_eV": {"initial_state": 0.16, "final_state": -0.04}}], "with_the_defect": [{"charge": "+1", "net_spin_moment_mu_B": 0, "Fermi levels at which our DFT code's HSE06 has it lowest of the charges that stayed at the defect, in eV over the valence edge of 4H-SiC where that layer comes nearest, in a gap of 3.13 eV": [0.0, 1.94], "place": "3.1 Å into the amorphous SiO₂ from interface 1", "new_bonds_angstrom": {"O205–H252": 0.97}, "atoms_with_a_hole": [{"atom": "O205", "which": "bonded to the added H", "place": "3.3 Å into the amorphous SiO₂ from interface 1", "bonds_angstrom": {"H252": 0.973, "Si165": 1.742, "Si171": 1.746}, "bond_angles_degrees": [115, 120, 122], "iao_charge": -0.75, "O 1s shift, eV": {"HSE06": 4.1, "r²SCAN": 4.05, "PBEsol": 3.82}, "parts_of_PBEsol's_shift_eV": {"initial_state": 3.62, "final_state": 0.2}, "change_eV": {"HSE06": 4.28, "r²SCAN": 4.24, "PBEsol": 4.0}, "parts_of_PBEsol's_change_eV": {"initial_state": 3.79, "final_state": 0.21}, "size_check_eV": -0.01}, {"atom": "Si173", "which": "6.1 Å from the defect's centre", "place": "3.5 Å into the amorphous SiO₂ from interface 2", "bonds_angstrom": {"O233": 1.602, "O242": 1.621, "O208": 1.622, "O202": 1.642}, "iao_charge": 1.86, "Si 2p shift, eV": {"HSE06": 3.38, "r²SCAN": 3.43, "PBEsol": 3.17}, "parts_of_PBEsol's_shift_eV": {"initial_state": 1.65, "final_state": 1.52}, "change_eV": {"HSE06": 0.48, "r²SCAN": 0.48, "PBEsol": 0.44}, "parts_of_PBEsol's_change_eV": {"initial_state": 0.46, "final_state": -0.02}, "size_check_eV": -0.01}, {"atom": "O202", "which": "5.8 Å from the defect's centre", "place": "3.8 Å into the amorphous SiO₂ from interface 2", "bonds_angstrom": {"Si189": 1.638, "Si173": 1.642}, "bond_angles_degrees": [123], "iao_charge": -0.91, "O 1s shift, eV": {"HSE06": 0.59, "r²SCAN": 0.58, "PBEsol": 0.56}, "parts_of_PBEsol's_shift_eV": {"initial_state": 0.59, "final_state": -0.03}, "change_eV": {"HSE06": 0.47, "r²SCAN": 0.47, "PBEsol": 0.43}, "parts_of_PBEsol's_change_eV": {"initial_state": 0.43, "final_state": 0.0}, "size_check_eV": -0.03}], "near_atoms_angstrom": {"H252": [0.0, 0.0, 0.0], "O205": [0.5, 0.81, 0.19], "Si171": [1.81, 1.13, -0.92], "Si165": [-0.23, 2.07, 1.15], "O251": [1.21, -1.75, -1.06], "O241": [-2.45, -0.47, 1.07], "O222": [1.22, 0.83, -2.35], "O221": [-1.12, 1.36, 2.26], "O200": [2.93, 0.08, -0.49], "O247": [-0.99, 2.88, 0.01], "O227": [-1.0, -2.88, -0.14], "Si170": [0.42, -3.16, -0.84], "Si169": [2.82, -1.45, -1.04], "Si181": [-2.28, 0.25, 2.52], "O211": [1.06, 2.73, 1.8], "O195": [2.19, 2.64, -0.6], "O214": [-1.99, -1.32, -2.53], "O202": [2.39, -0.19, 5.3], "Si173": [2.02, 1.38, 5.61]}, "PBEsol's initial-state changes of the near atoms' lines, with no hole, eV": {"O205 1s": 3.79, "Si171 2p": 1.61, "Si165 2p": 1.68, "O251 1s": 1.03, "O241 1s": 0.91, "O222 1s": 1.08, "O221 1s": 1.24, "O200 1s": 1.18, "O247 1s": 1.2, "O227 1s": 0.7, "Si170 2p": 0.68, "Si169 2p": 0.87, "Si181 2p": 0.83, "O211 1s": 1.19, "O195 1s": 1.23, "O214 1s": 0.44}}, {"charge": "−1", "net_spin_moment_mu_B": 0, "Fermi levels at which our DFT code's HSE06 has it lowest of the charges that stayed at the defect, in eV over the valence edge of 4H-SiC where that layer comes nearest, in a gap of 3.13 eV": [1.95, 3.13], "place": "3.5 Å into the amorphous SiO₂ from interface 2", "new_bonds_angstrom": {"Si173–H252": 1.49}, "atoms_with_a_hole": [{"atom": "O205", "which": "5.4 Å from the defect's centre", "place": "3.3 Å into the amorphous SiO₂ from interface 1", "bonds_angstrom": {"Si171": 1.605, "Si165": 1.619}, "bond_angles_degrees": [123], "iao_charge": -0.93, "O 1s shift, eV": {"HSE06": -0.71, "r²SCAN": -0.71, "PBEsol": -0.67}, "parts_of_PBEsol's_shift_eV": {"initial_state": -0.67, "final_state": 0.0}, "change_eV": {"HSE06": -0.53, "r²SCAN": -0.52, "PBEsol": -0.49}, "parts_of_PBEsol's_change_eV": {"initial_state": -0.49, "final_state": 0.0}, "size_check_eV": 0.01}, {"atom": "Si173", "which": "bonded to the added H", "place": "3.5 Å into the amorphous SiO₂ from interface 2", "bonds_angstrom": {"H252": 1.492, "O208": 1.669, "O202": 1.738, "O233": 1.739, "O242": 1.755}, "iao_charge": 1.53, "Si 2p shift, eV": {"HSE06": 0.6, "r²SCAN": 0.69, "PBEsol": 0.55}, "parts_of_PBEsol's_shift_eV": {"initial_state": -0.75, "final_state": 1.3}, "change_eV": {"HSE06": -2.29, "r²SCAN": -2.26, "PBEsol": -2.18}, "parts_of_PBEsol's_change_eV": {"initial_state": -1.94, "final_state": -0.24}, "size_check_eV": -0.01}, {"atom": "O202", "which": "2.2 Å from the defect's centre", "place": "4.0 Å into the amorphous SiO₂ from interface 2", "bonds_angstrom": {"Si189": 1.591, "Si173": 1.738}, "bond_angles_degrees": [128], "iao_charge": -0.92, "O 1s shift, eV": {"HSE06": -2.34, "r²SCAN": -2.31, "PBEsol": -2.19}, "parts_of_PBEsol's_shift_eV": {"initial_state": -1.95, "final_state": -0.24}, "change_eV": {"HSE06": -2.46, "r²SCAN": -2.42, "PBEsol": -2.31}, "parts_of_PBEsol's_change_eV": {"initial_state": -2.11, "final_state": -0.2}, "size_check_eV": 0.0}], "near_atoms_angstrom": {"H252": [0.0, 0.0, 0.0], "Si173": [1.32, 0.7, -0.03], "O202": [2.04, -0.82, -0.46], "O242": [0.86, 1.61, 1.39], "O208": [1.05, 1.66, -1.37], "Si191": [-0.41, 2.37, 1.93], "O229": [-2.01, -2.3, 0.39], "O201": [-1.42, 2.73, 0.72], "O233": [2.94, 1.27, 0.23], "O249": [-2.26, -1.22, -2.0], "O213": [0.79, -1.3, 3.0], "O193": [0.28, -3.26, 1.28], "Si178": [-3.07, -1.76, -0.69], "O206": [-1.38, 1.54, 2.97], "Si177": [-1.0, -3.53, 0.34], "O239": [-3.76, -0.56, 0.09], "O221": [-1.46, 0.98, -3.39], "O205": [0.16, 0.43, -5.43]}, "PBEsol's initial-state changes of the near atoms' lines, with no hole, eV": {"Si173 2p": -1.94, "O202 1s": -2.11, "O242 1s": -2.03, "O208 1s": -1.68, "Si191 2p": -1.24, "O229 1s": -0.64, "O201 1s": -0.81, "O233 1s": -1.72, "O249 1s": -0.59, "O213 1s": -0.37, "O193 1s": -0.49, "Si178 2p": -0.61, "O206 1s": -0.67, "Si177 2p": -0.53, "O239 1s": -0.61, "O221 1s": -0.57}}], "agreement_of_the_functionals_on_the_changes": {"margin": 0.1, "all methods": {"on_each_atom's_sign": {"agree": 6, "disagree": 0}, "on_each_pair's_order": {"agree": 14, "disagree": 0, "too_close_to_tell": 1}}, "r²SCAN against HSE06": {"on_each_atom's_sign": {"agree": 6, "disagree": 0}, "on_each_pair's_order": {"agree": 14, "disagree": 0, "too_close_to_tell": 1}, "mean_difference": 0.00667, "mean_absolute_difference_as_percent_of_the_mean_size": 1.1, "mean_absolute_difference_in_changes_between_atoms_as_percent_of_their_mean_size": 1.2}, "PBEsol against HSE06": {"on_each_atom's_sign": {"agree": 6, "disagree": 0}, "on_each_pair's_order": {"agree": 14, "disagree": 0, "too_close_to_tell": 1}, "mean_difference": -0.01, "mean_absolute_difference_as_percent_of_the_mean_size": 6.3, "mean_absolute_difference_in_changes_between_atoms_as_percent_of_their_mean_size": 6.2}}, "median minutes for one hole on 32 CPUs, with each functional starting from the last one's orbitals": {"PBEsol": 2.9, "r²SCAN": 3.4, "HSE06": 13.4}, "run_times": ["single points of the ground state in VASP, in PBEsol, then r²SCAN, then HSE06, 3 runs (251 to 252 atoms): 1,094 to 1,252 s each on 32 vCPUs (AMD EPYC, Intel Xeon).", "single points with a core hole in VASP, in PBEsol, then r²SCAN, then HSE06, 16 runs (251 to 252 atoms): 770 to 1,960 s each on 32 vCPUs (AMD EPYC, Intel Xeon)."]}